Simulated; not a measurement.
{"formula": "NbOF3", "space_group": "Cmcm", "property": "point defect", "of": {"defect": "Ti on Nb's site"}, "method": {"name": "r²SCAN+rVV10 supercell at one k-point, searched from several starting structures in PBEsol, relaxed in VASP, given its energies by single points in our DFT code, corrected for its size, and set against HSE06's band edges", "program": "VASP 6.6.1 for the supercells' structures, with our DFT code for their energies, our DFT code for the band edges and the permittivity, and pydefect 0.10.1 for the correction", "known_error": "Twenty-four acceptors' levels were 0.26 eV from measured ones on average, and mostly too deep, and localised holes were up to 0.8 eV too deep; formation energies were 0.5 eV off for Schottky and Frenkel pairs, nearly all in halides, and a like calculation of neutral oxygen vacancies was 0.8 eV off. All those tests but the oxygen vacancies' had VASP's energies for the supercells, and not our DFT code's. The cells weren't relaxed again in our DFT code, which would usually change the energies only slightly. A capture's relaxation and emission peak are more sensitive to that."}, "notes": ["Charges from +1 to −1 were calculated, in a supercell of 80 atoms whose images lie 11.1 Å apart. There, at one mean-value k-point, away from Γ, VASP relaxed ten defect structures with PBEsol, and then, with r²SCAN+rVV10, the best at each charge that the defect held. A relaxation stops, often at its first step in the second functional, once it is predicted to gain under 4 meV more in the first or 8 meV in the second, and that gain is counted. One that runs out of steps may have up to 50 meV left. The size correction (after Kumagai and Oba) uses a static permittivity of 5 to 161 by axis.", "Where Ti has a partly filled d or f shell, its levels are less sure, since r²SCAN misplaces such a shell.", "Each charge's spin was chosen at a k-point that splits degenerate levels, and in PBEsol unless another came close there, so a higher one may be the true one. Only the nearest neighbours are listed, so longer bonds may be left out. In such a compound of Nb, HSE06's gap may be too wide as well as too narrow, and the levels' depths err with it. The edges' error also passes into the formation energies of charged states, and of those with a shallow or localised carrier.", "The remaining notes are on the crystal's structure and ground state.", "In a wide-gap oxide of Ti, V, Nb, Ta, Mo or W, the gap in r²SCAN+rVV10 is typically 0 to 15% below the measured edge of absorption, by our tests."], "caution": "Some of these results are doubtful; see the notes after them.", "values": {"host_band_gap_eV": 4.04, "stable_charges": [0, -1], "further_charges_may_be_stable": true, "transition_levels": [{"charges": "0/-1", "above_valence_band_eV": 1.51, "below_conduction_band_eV": 2.53, "kind": "hole localised at the defect"}], "formation_energy_with_fermi_level_at_valence_band_top_eV": {"0": 2.1, "-1": 3.61}, "formation_energy_with_fermi_level_in_mid_gap_eV": 1.59, "growth_for_these_energies": {"favours_the_defect": "most", "chemical_potentials_from_elements_at_0_K_eV": {"Ti": -8.22, "Nb": -7.8}, "in_equilibrium_with": ["O₂ gas at 1000 K and 1 bar", "solid TiF₄ from our own calculations", "solid TiOF₂ from our own calculations"]}, "unpaired_electrons": {"0": 1, "-1": 0}, "capture_of_a_carrier": {"charge_before": 0, "captures": "electron", "zero_phonon_line_eV": 2.53, "relaxation_energy_eV": 2.14, "mean_phonon_energy_meV": 45, "huang_rhys_factor": 47.5, "classical_barrier_to_nonradiative_capture_eV": 0.02, "emission_peak_if_radiative_eV": null, "emission_width_at_300_K_eV": null}}, "structure": {"cell": {"a": 8.184, "b": 5.575, "c": 5.615}, "sites": [["Nb", "4c", 0, 0.2236, 0.25], ["O", "4a", 0, 0, 0], ["F", "4b", 0, 0.5, 0], ["F", "8g", 0.224, 0.2902, 0.25]], "relaxed_in": "r²SCAN+rVV10", "starting_structure": "a calculated one from the Open Quantum Materials Database"}, "ground_state": {"method": "r²SCAN+rVV10", "program": "our DFT code", "energy_above_hull_meV_per_atom": 0, "magnetic_order": "none"}, "notes_on_the_results": {"notes": ["Aligned by the mean electrostatic potential, HSE06's valence-band top lies 0.71 eV below r²SCAN+rVV10's, and its conduction-band bottom 0.36 eV above r²SCAN+rVV10's, whose gap is 2.98 eV with the supercell's settings. Unless it is said below, a deep level stays put while those edges move, so its depth changes by that edge's shift.", "The formation energies and levels are from single points in our DFT code with r²SCAN+rVV10, at the same k-point, on the structures that VASP relaxed: the perfect cell's and the defect's at charges of +1, 0 and −1, and also as the trapped hole distorts it. The elements' energies are our DFT code's too, as the chemical potentials are. The structures, the spins, the orbitals that decide which states count and the relaxation that follows a capture are VASP's. So are r²SCAN's own gap and band edges above, and the energy by which the perfect crystal traps a carrier, which therefore compares only roughly with the energies here.", "At the level (0/−1) the hole is localised on a single F (one with 1 Ti neighbour). Its energy is taken from the orbital that it empties, in the distorted cell with that orbital filled, since r²SCAN would spread it out, and moves with the valence-band top from r²SCAN to HSE06.", "At a charge of −1, it has 4 F at 1.82 to 2.06 Å and 2 O at 1.88 Å, where Nb had 4 F at 1.87 to 2.08 Å and 2 O at 1.88 Å. At a charge of +1, with two unpaired electrons and 75% of the atoms' spin on two O, it has 4 F at 1.80 to 1.89 Å and 2 O at 1.98 to 2.00 Å, where Nb had 4 F at 1.87 to 2.08 Å and 2 O at 1.88 Å, and lies 0.3 Å off the site. At a charge of 0 the defect has the localised hole. 91% of its orbital is on one F. The F's bond to Ti, of 1.82 Å, lengthens by 0.43 Å.", "At a charge of 0 the defect can capture an electron from the conduction-band bottom, which frees 2.53 eV. The atoms then move, by 4.0 amu^½ Å in mass-weighted distance, and give 2.14 eV to phonons, so the emission peaks at 0.39 eV. Of that relaxation, 0.54 eV is the correction for the cell's size, mostly for the ions' polarisation beyond it. The motion and its forces are only those within the cell. By the forces that set off that motion, the phonons' mean energy is 45 meV, and so the Huang–Rhys factor is 47. That makes the band 0.73 eV wide at half its height in the cold, and 0.87 eV at 300 K. The two states' parabolas cross 0.02 eV up, which is the classical barrier to capture without light. Any error in HSE06's gap passes into these energies. Stiff modes rule the phonons' mean energy, so the Huang–Rhys factor is a lower bound. This isn't the light of a transition within Ti's own d or f shells, which wasn't calculated. By these energies so much of what the capture frees goes to phonons that it would hardly give light, so its peak and width are only for information. In our tests in GaN, this method's emission peaks were 0.15 to 0.9 eV too low.", "At a charge of +1, but for the move of the valence-band top to HSE06's, holes are bound hardly more deeply than in the perfect crystal, if at all, and may lie on the host. So that charge isn't counted. By this method a hole also traps itself in the perfect crystal, by 0.98 eV, so no more than the rest of its depth binds it to the defect. Whether a charge more positive than 0 is stable isn't known, since that turns on an energy that this method can't give.", "These numbers aren't settled, and are only for information. With the Fermi level at the valence-band top, the formation energy came out at 1.59 eV at a charge of +1. Counted from the valence-band top, the runs put the level (+1/0) at 0.50 eV.", "F₂ and O₂ are taken as no richer than at 1000 K and 1 bar, and all else is at 0 K. With the Fermi level less than 0.43 eV below the conduction-band bottom its energy is below zero, so it would form until it had pushed the Fermi level back."]}, "run_times": {"this_property": ["Our DFT code, r²SCAN single point, 2 runs (10 atoms): 5 s (72 k-points) and 8 s (300 k-points) on 4 vCPUs (AMD EPYC).", "Our DFT code, r²SCAN single point with band energies, 2 runs (10 atoms, 72 k-points): 7 s (bands at 4 k-points) and 9 s (bands at 92 k-points) on 4 vCPUs (AMD EPYC).", "Our DFT code, HSE06 single point (10 atoms, 48 k-points): 16 s on 16 vCPUs (AMD EPYC).", "Our DFT code, r²SCAN single point with band energies (10 atoms, 180 k-points, bands at 4 k-points): 6 s on 4 vCPUs (AMD EPYC).", "Our DFT code, r²SCAN DFPT Γ-point phonons, permittivity and Born charges with their ground state (10 atoms, 72 k-points, further k-points of its own for the field's response): 31 s on 16 vCPUs (AMD EPYC).", "pydefect, finite-size charge corrections, 22 runs: 2 to 5 s each on 4 vCPUs, summing to 64 s.", "Our DFT code, r²SCAN+rVV10 single point, 5 runs (80 atoms, 1 k-point): from 26 s (charged cell) to 72 s (spin-polarised, charged cell) on 4 vCPUs (Intel Xeon), summing to 4.8 min.", "Our DFT code, r²SCAN+rVV10 single point with band energies, 2 runs (10 atoms, 180 k-points): 15 s (bands at 4 k-points) and 46 s (bands at 18 k-points) on 4 vCPUs (Intel Xeon).", "Its runs, timed or not, include those on the perfect crystal, and any on an element, but not those behind its hull of competing phases."]}}